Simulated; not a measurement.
{"formula": "Y3HfRu4", "space_group": "R-3m", "property": "optical response and colour of a metal", "method": {"name": "r²SCAN", "program": "dft", "known_error": "In our tests on 21 metals, its reflectance near 633 nm missed the measured one by 4 percentage points in the median, but by 19 to 28 in copper, TiN and AuAl₂, and in an earlier test by 38 in VN."}, "notes": ["The spectrum is that of independent particles, without local fields or spin–orbit coupling. The free electrons' damping isn't calculated, but taken as 0.1 eV. The transitions between bands are smeared by 0.1 eV, and their lifetimes, which would smooth peaks and dips, are left out.", "A reflectance is a flat surface's at normal incidence, and the colour is that of its mirror reflection in daylight. They and ε are means over polarisations. The film is free-standing and has that mean ε, and the sunlight is AM1.5G. The sphere is far smaller than the wavelength, and a value for a range is a mean over photon energy. The dip is the lowest clear local minimum from 390 to 750 nm, and its place is only rough.", "The lowest plasmon is taken as the first energy at which ε₁ rises through zero with an ε₂ under 2, or under 5 if that zero is sharp. The strongest peak of energy loss can lie far higher. Over 8 eV ε₁ often grazes zero, so the plasmon can be many eV wide, and another zero could have counted. Its energy hasn't been tested against measurement."], "values": {"unscreened_plasma_energy_of_free_electrons_eV": 5.86, "least_unscreened_plasma_energy_over_polarisations_eV": 5.75, "polarisation_of_plasmon_and_onset": "none, as they are those of the mean ε", "lowest_plasmon_eV": 11.77, "interband_onset_eV": null, "reflectance_percent": {"450 nm": 37, "550 nm": 45, "633 nm": 49, "650 nm": 49}, "permittivity_at_633_nm": {"ε1": 0.44, "ε2": 15}, "dip_in_reflectance": {"wavelength_nm": 420, "reflectance_percent": 35}, "interband_ε2": {"0.5 eV": 38, "0.75 eV": 16, "1 eV": 7.7, "1.25 eV": 10, "1.5 eV": 11, "2 eV": 15, "3 eV": 9.6, "5 eV": 11}, "colour_CIELAB": {"L*": 73, "a*": 1, "b*": 9, "C*": 9}, "sunlight_absorbed_by_an_opaque_piece_percent": 43, "daylight_through_a_10_nm_film_percent": 34, "width_of_hyperbolic_range_eV": 0.0, "absorption_of_a_small_sphere_in_water_um2_per_um3": {"400 to 700 nm": 17, "700 to 1350 nm": 8.6}, "mean_interband_ε2_from_800_to_2500_nm": 14}, "structure": {"cell": {"a": 4.725, "c": 23.246}, "sites": [["Y", "3a", 0, 0, 0], ["Y", "6c", 0, 0, 0.2491], ["Hf", "3b", 0, 0, 0.5], ["Ru", "6c", 0, 0, 0.1287], ["Ru", "6c", 0, 0, 0.3796]], "relaxed_in": "r²SCAN", "starting_structure": "a guess, made by putting other elements into a known structure and scaling its cell"}, "ground_state": {"method": "r²SCAN", "program": "dft", "energy_above_hull_meV_per_atom": 40, "magnetic_order": "none"}, "notes_on_the_results": {"notes": ["The free electrons' plasma energy is 5.86 eV (5.7 across c and 6.1 along c). The mean ε₁ first rises through zero at 1.62 eV, but with an ε₂ of 13 that is too damped to count as a plasmon. The lowest zero that is sharp, or has little loss, is the plasmon at 11.77 eV.", "Up to 8 eV, the mean ε₂ of the transitions between bands has local peaks of 15 at 1.9 eV, 20 at 4.2 eV and 8.5 at 6.7 eV. It is already over 1 at 0.3 eV, the lowest energy that is looked at, so no onset is given. A clear window, in which it stays under 1 just above the plasmon, is looked for only where the plasmon lies under 5 eV.", "Between 0.5 and 5 eV, a small sphere of it in water absorbs with its most prominent peak at 2.68 eV, where its cross-section for each volume is 20 μm² per μm³ and ε is 3.1 + 10i. By 5 eV that cross-section has risen further, to 47. The sphere's plasmon needs ε₁ near −3.5 and a small ε₂.", "From 2.01 eV to 2.24 eV, ε₁ is negative for one polarisation and positive for another. But to count as hyperbolic it has to be larger in size than ε₂ in both, and no such range is 0.05 eV wide. Within that stretch it comes nearest at 2.14 eV, where ε is 0.34 + 14i across c and −0.35 + 14i along c."]}, "run_times": {"this_property": ["r²SCAN single point with independent-particle optics (8 atoms, 500 k-points, 147 bands, k·p interpolation between the k-points): 96 s on 4 vCPUs (AMD EPYC)."]}}